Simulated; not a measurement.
{"formula": "RbLiNd2Mo4O16", "space_group": "C2/c", "property": "effective masses", "method": {"name": "r²SCAN without spin–orbit coupling or phonons, as the bare bands' conductivity masses, averaged over each edge's carriers at 300 K", "program": "Our DFT code and BoltzTraP2 26.3.1"}, "notes": ["A carrier's mass is the harmonic mean over directions.", "The distance to the next band is the least at one k-point, among the states within 0.1 eV of the edge.", "A density-of-states mass gives the effective density of states at 300 K, and can lie under the conductivity mass where a band isn't parabolic.", "Real 4f levels, which are left out, can lie within the gap, and then take the place of a band edge.", "Values are capped at 50 mₑ. A heavier mass is only rough, and the interpolation's noise can make it far too light.", "Coordinates of k are in the reciprocal axes of the conventional cell.", "The remaining notes are on the crystal's structure and ground state.", "Nd is calculated as trivalent, with its 4f electrons held in the core, so their moment and levels are left out. Its PAW file is pslibrary's, regenerated with an added f projector that was set by agreement with VASP.", "The gap in r²SCAN is usually too narrow, but the 4f levels that are left out, above all Pr's and Tb's, can really lie inside a wide gap, and make the real one narrower still."], "caution": "Some of these results are doubtful; see the notes after them.", "structure": {"cell": {"a": 5.32, "b": 13.006, "c": 19.64, "beta": 93.24}, "sites": [["Rb", "4e", 0, 0.0343, 0.25], ["Li", "4e", 0, 0.3152, 0.25], ["Nd", "8f", 0.0007, 0.1464, 0.4664], ["Mo", "8f", 0.01, 0.2527, 0.6495], ["Mo", "8f", 0.0164, 0.4379, 0.093], ["O", "8f", 0.106, 0.4075, 0.3296], ["O", "8f", 0.1313, 0.1375, 0.8297], ["O", "8f", 0.1499, 0.3343, 0.0431], ["O", "8f", 0.169, 0.239, 0.5693], ["O", "8f", 0.2228, 0.4567, 0.6024], ["O", "8f", 0.2294, 0.2871, 0.7146], ["O", "8f", 0.2455, 0.0198, 0.54], ["O", "8f", 0.2366, 0.3444, 0.8651]], "relaxed_in": "r²SCAN", "starting_structure": "a calculated one from the Materials Project"}, "values": {"electron_mass_mₑ": 15, "electron_masses_by_direction_mₑ": {"along b": 8.0, "at 3° from a": 16, "at 3° from the normal to the ab plane": "over 50"}, "electron_density_of_states_mass_mₑ": 11, "effective_density_of_conduction_states_at_300_K_per_cm3": 8.9e+20, "conduction_bottom_at": "Γ", "distance_to_the_next_conduction_band_eV": 0.0, "hole_mass_mₑ": 4.8, "hole_masses_by_direction_mₑ": {"at 2° from the normal to the bc plane": 2.1, "at 2° from c": 7.5, "along b": 46}, "hole_density_of_states_mass_mₑ": 5.1, "effective_density_of_valence_states_at_300_K_per_cm3": 2.9e+20, "valence_top_at": "zone-boundary point k = (0, 1, 0)", "distance_to_the_next_valence_band_eV": 0.0}, "ground_state": {"method": "r²SCAN", "program": "our DFT code", "energy_above_hull_meV_per_atom": 0, "magnetic_order_without_4f_moments": "none"}, "notes_on_the_results": {"notes": ["Electrons, whose edge lies at Γ: 7.95 mₑ along b, 15.5 at 3° from a and 87 at 3° from the normal to the ab plane, with a harmonic mean of 14.9. Their density-of-states mass, with all bands and valleys, is 10.8 mₑ. At the edge's own wavevector, the next band lies 0.03 eV higher. Among the states within 0.1 eV of the edge, that vertical distance falls to zero."], "on_the_method": {"known_error": "We have no test on bands as narrow as its electrons' and holes', whose masses depend strongly on the functional, and whose real carriers often hop as small polarons."}}, "run_times": {"this_property": ["Our DFT code, r²SCAN single point with band energies, 5 runs (48 atoms, 20 k-points): from 31 s (bands at 33 k-points) to 3.2 min (bands at 320 k-points) on 16 vCPUs (AMD EPYC), summing to 9.0 min.", "BoltzTraP2, band interpolation and Boltzmann transport (48 atoms, 20 bands, 264 irreducible k-points): 9 s on 4 vCPUs (AMD EPYC).", "Together these used 2.4 vCPU-hours."]}}